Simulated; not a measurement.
{"formula": "La3Ga5SiO14", "space_group": "P3", "property": "spin–orbit splittings at the band edges", "method": {"name": "r²SCAN with spin–orbit coupling", "program": "dft", "known_error": "In our tests on 11 semiconductors with no atom heavier than tellurium, r²SCAN's split-off energies were typically 5% under the measured ones (in Carrier and Wei, arXiv:cond-mat/0403409), while its gaps are usually too narrow, and its spin splittings have had only one test against measurement (Sakano et al., arXiv:1205.3005)."}, "notes": ["The bands, and so the gap, were made self-consistent with spin–orbit coupling, with no atom moved.", "Coordinates of k are in the reciprocal axes of the conventional cell.", "The remaining notes are on the crystal's structure and ground state.", "The gap in r²SCAN is typically 20 to 30% too narrow, by our tests."], "values": {"r²SCAN_gap_without_the_coupling_eV": 4.48, "r²SCAN_gap_with_the_coupling_eV": 4.48, "valence_top_at": "near k = (0.17, 0.04, 0)", "conduction_bottom_at": "Γ", "valence_spin_splitting_meV": 1, "conduction_spin_splitting_meV": 0, "conduction_spin_splitting_coefficient_α_eV_Å": "under 0.05"}, "structure": {"cell": {"a": 8.182, "c": 5.086}, "sites": [["La", "3d", 0.329, 0.0819, 0], ["Ga", "1a", 0, 0, 0.4862], ["Ga", "1b", "1/3", "2/3", 1.0194], ["Ga", "3d", 0.098, 0.6648, 0.5038], ["Si", "1c", "2/3", "1/3", 0.5542], ["O", "1a", 0, 0, 0.8424], ["O", "1c", "2/3", "1/3", 0.2372], ["O", "3d", -0.0067, 0.7928, 0.3346], ["O", "3d", 0.121, 0.5078, 0.2707], ["O", "3d", 0.2122, 0.4378, 0.7992], ["O", "3d", 0.5137, 0.3811, 0.6917]], "relaxed_in": "r²SCAN", "starting_structure": "a calculated one from the Materials Project"}, "ground_state": {"method": "r²SCAN", "program": "dft", "energy_above_hull_meV_per_atom": 1, "magnetic_order": "none"}, "notes_on_the_results": {"notes": ["Without the coupling, neither edge is a threefold level that lies clear of the other bands, so no split-off energy is given.", "Spins at the valence edge: the band's two branches lie 1.5 meV apart. The edge lies 0.169 Å⁻¹ from Γ, where time reversal makes them meet, and 6.2 meV higher than the band there. That is more than the splitting, so the edge has been moved by something else, and no linear coefficient describes it.", "Spins at the conduction edge: the band's two branches lie within 1 meV of each other. Near Γ they have no splitting that is linear in k, or one with a coefficient under 0.05 eV Å. The fit gives about 0.007, which is too small to be resolved here."]}, "run_times": {"this_property": ["r²SCAN+SOC single point with band energies (23 atoms, 36 k-points, with a search for the band edges over many further k-points): 62 s on 16 vCPUs (AMD EPYC)."]}}